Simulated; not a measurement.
{"formula": "CaTiO3", "space_group": "P2_1/c", "property": "refractive index and optical absorption", "method": {"name": "r²SCAN by independent particles, moved to HSE06's gap, without excitons, local fields, phonons or spin–orbit coupling", "program": "dft", "known_error": "In our tests on 54 crystals with direct gaps over 1.2 eV, it missed the refractive index measured below the gap by 3% on average, while Abbe numbers were about a quarter too high, and absorption near the edge was often only half the measured."}, "notes": ["The onsets share the error of HSE06's gap. In our tests on 35 oxides of early transition metals to which it gave over 4 eV, HSE06's gap was always wider than the measured one, mostly an edge of absorption, by 1.0 eV on average.", "Coordinates of k are in the reciprocal axes of the conventional cell.", "The remaining notes are on the crystal's structure and ground state.", "In a wide-gap oxide of Ti, V, Nb, Ta, Mo or W, the gap in r²SCAN is typically 0 to 15% below the measured edge of absorption, by our tests."], "values": {"refractive_index_at_long_wavelengths": 1.97, "electronic_permittivity": 3.88, "refractive_index_at_589_nm": 2.01, "refractive_index_at_589_nm_by_polarisation": {"at 12° from c": 1.99, "at 43° from a": 2.03, "along b": 2.03}, "birefringence_at_long_wavelengths": 0.037, "birefringence_at_589_nm": 0.041, "abbe_number": 32, "onset_of_direct_absorption_at_1_per_μm_eV": 5.41, "onset_above_band_gap_eV": 0.11, "onset_of_direct_absorption_at_10_per_μm_eV": 5.64, "direct_absorption_at_589_nm_per_μm": 0, "efficiency_of_an_ideal_solar_cell_0.5_μm_thick_by_direct_absorption_percent": 0.0}, "measured": ["Measured on CaTiO3 (Pnma): electronic permittivity 6 (square of refractive index).", "Measured on CaTiO3 (Pnma): electronic permittivity 6 (from n squared).", "Measured on CaTiO3 (Pnma): refractive index 2.403 (single crystal, at 589 nm).", "Measured on CaTiO3 (orthorhombic, Pnma): refractive index 2.33 (at 589 nm).", "Measured on CaTiO3 (perovskite, Pnma): refractive index 2.38 (at 589 nm, mean index).", "Measured on CaTiO3 (perovskite, Pnma): refractive index 2.34 (natural mineral).", "Measured on CaTiO3 (perovskite, Pnma): refractive index 2.38 (at 589 nm, single value).", "Measured on CaTiO3 (perovskite, Pnma): size of the birefringence 0.017 (at 589 nm).", "Measured on CaTiO3 (perovskite, orthorhombic, Pnma): size of the birefringence 0.002 (single crystal, at 589 nm)."], "structure": {"cell": {"a": 6.336, "b": 6.02, "c": 7.877, "beta": 121.11}, "sites": [["Ca", "4e", 0.0985, 0.0967, 0.3451], ["Ti", "4e", 0.4033, 0.6272, 0.6082], ["O", "4e", 0.1033, 0.7375, 0.9935], ["O", "4e", 0.2871, 0.0679, 0.89], ["O", "4e", 0.443, 0.0525, 0.305]], "relaxed_in": "r²SCAN", "starting_structure": "a calculated one from the Open Quantum Materials Database"}, "ground_state": {"method": "r²SCAN", "program": "dft", "energy_above_hull_meV_per_atom": 93, "magnetic_order": "none"}, "notes_on_the_results": {"notes": ["Every transition is moved up by 1.23 eV, which makes the least direct gap 5.33 eV, as in HSE06. The band gap in HSE06 is 5.30 eV, and without phonons nothing is absorbed between the two.", "The transition across r²SCAN's least direct gap, at a point near k = (0.13, 0, −0.42), is forbidden or nearly so: its Kane energy 2|p|²/m is under 0.01 eV. The first transition at that point whose mean Kane energy is 1 eV or more lies 1.77 eV higher.", "Some polarisation reaches 1 per μm at 5.37 eV, and at 5.51 eV all of them do, a spread of 0.15 eV. The first polarisation lies along b and the last at 42° from c, 90° apart.", "Up to 12 eV, the mean ε₂, smoothed by 0.1 eV, has peaks of 5.4 at 7.1 eV and 6.2 at 9.1 eV.", "The remaining notes are on the crystal's structure and ground state.", "The crystal lies 93 meV per atom above another structure of this formula, a measured one (COD 1567488) in space group Pnma."]}, "run_times": {"this_property": ["HSE06 single point with band energies (20 atoms, 3×3×3 k-mesh, bands at 10 k-points): 23 s on 16 vCPUs (AMD EPYC).", "r²SCAN single point with independent-particle optics (20 atoms, 72 k-points, 36-point k-mesh for the optics, 177 bands, k·p interpolation between the k-points): 95 s on 4 vCPUs (AMD EPYC).", "r²SCAN single point with independent-particle optics (20 atoms, 72 k-points, 1 k-point for the optics, 74 empty bands): 31 s on 4 vCPUs (AMD EPYC).", "Together these used 15 vCPU-minutes."]}}